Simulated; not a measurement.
{"formula": "SrMg3TiN4", "space_group": "I4_1/a", "property": "point defect", "of": {"defect": "Ho on Sr's site"}, "method": {"name": "r²SCAN supercell at one k-point, searched from several starting structures in PBEsol, corrected for its size, and set against HSE06's band edges, with the 4f electrons of Ho held in the core, as many as Ho³⁺ has", "program": "VASP 6.6.1, with our DFT code for the band edges and the permittivity, and pydefect 0.10.1 for the correction", "known_error": "This sort of defect wasn't checked systematically, but donors' levels deeper than 0.1 eV were 0.4 eV from measured ones on average, and anion vacancies' 0.6 eV; any level at which the 4f shell of Ho gains or loses an electron is missing, and so is any charge that needs one; formation energies were 0.5 eV off for Schottky and Frenkel pairs, nearly all in halides, and a like calculation of neutral oxygen vacancies was 0.8 eV off."}, "notes": ["Charges from +1 to −3 were calculated, in a supercell of 72 atoms whose images lie 10.8 Å apart. There, at one mean-value k-point, away from Γ, VASP relaxed 19 defect structures with PBEsol, and then, with r²SCAN, the best at each charge that the defect held. A relaxation stops, often at its first step in the second functional, once it is predicted to gain under 4 meV more in the first or 8 meV in the second, and that gain is counted. One that runs out of steps may have up to 50 meV left. The size correction (after Kumagai and Oba) uses a static permittivity of 15 to 22 by axis.", "The 4f electrons of Ho are held in the core, so any band edge, level or trapping that they would bring is left out.", "The remaining notes are on the crystal's structure and ground state.", "The gap in r²SCAN is typically 20 to 30% too narrow, by our tests."], "caution": "Some of these results are doubtful; see the notes after them.", "structure": {"origin_choice": 2, "cell": {"a": 11.845, "c": 13.731}, "sites": [["Sr", "16f", 0.2446, 0.0042, 0.3155], ["Mg", "16f", 0.0158, 0.4021, 0.8177], ["Mg", "16f", 0.023, 0.4083, 0.5596], ["Mg", "16f", 0.0237, 0.4078, 0.0626], ["Ti", "16f", 0.0273, 0.4205, 0.31], ["N", "16f", 0.0631, 0.0862, 0.4276], ["N", "16f", 0.0657, 0.0787, 0.1943], ["N", "16f", 0.0758, 0.0759, 0.6864], ["N", "16f", 0.0848, 0.0837, 0.9422]], "relaxed_in": "r²SCAN", "starting_structure": "a guess, made by putting other elements into another crystal's structure, and relaxing or resizing it with learned potentials"}, "values": {"host_band_gap_eV": 3.59, "stable_charges": [1, 0], "further_charges_may_be_stable": true, "transition_levels": [{"charges": "+1/0", "above_valence_band_eV": 3.01, "below_conduction_band_eV": 0.58, "kind": "electron localised at the defect"}], "formation_energy_with_fermi_level_at_valence_band_top_eV": {"+1": -0.89, "0": 2.12, "-1": 5.74, "-2": 9.32, "-3": 13.06}, "formation_energy_with_fermi_level_in_mid_gap_eV": 0.9, "growth_for_these_energies": {"favours_the_defect": "most", "chemical_potentials_from_elements_at_0_K_eV": {"Ho": -1.78, "Sr": -0.53}, "in_equilibrium_with": ["elemental Mg", "solid Mg₃N₂ from the Materials Project", "solid HoN from the Materials Project", "solid MgTiN₂ from the Materials Project"]}, "unpaired_electrons_outside_4f_shells": {"+1": 0, "0": 1}, "capture_of_a_carrier": {"charge_before": 0, "captures": "hole", "zero_phonon_line_eV": 3.01, "relaxation_energy_eV": 0.45, "mean_phonon_energy_meV": 49, "huang_rhys_factor": 9.3, "classical_barrier_to_nonradiative_capture_eV": 3.61, "emission_peak_if_radiative_eV": 2.56, "emission_width_at_300_K_eV": 0.41}}, "ground_state": {"method": "r²SCAN", "program": "our DFT code", "energy_above_hull_meV_per_atom": 0, "magnetic_order": "none"}, "notes_on_the_results": {"notes": ["Aligned by the mean electrostatic potential, HSE06's valence-band top lies 0.51 eV below r²SCAN's, and its conduction-band bottom 0.03 eV above r²SCAN's, whose gap is 3.06 eV with the supercell's settings. Unless it is said below, a deep level stays put while those edges move, so its depth changes by that edge's shift.", "At the level (+1/0) the electron is localised on a single Ho (one with 7 N neighbours). Its energy is taken from the orbital that it fills, in the distorted cell with that orbital empty, since r²SCAN would spread it out, and moves with the conduction-band bottom from r²SCAN to HSE06. It isn't known whether the defect can turn negative, since no starting structure put a second electron into the first one's distortion.", "At a charge of +1, it has 5 N at 2.35 to 2.75 Å, 3 Mg at 3.09 to 3.39 Å and 3 Ti at 3.30 to 3.38 Å, where Sr had 8 N at 2.76 to 3.10 Å, 3 Mg at 3.34 Å and 3 Ti at 3.34 Å (of which 3 N are now 3.06 to 3.63 Å away), and lies 0.5 Å off the site. At a charge of 0 the defect has the localised electron. 53% of its orbital is on one Ho, with 17% in all on two Ti nearby. The Ho's 7 bonds to N, of 2.35 to 3.21 Å, change by between −0.27 and +0.29 Å. The Ho moves 0.27 Å relative to those neighbours.", "At a charge of −3 it or the atoms near it can rearrange, but the best such structure that was found misses being stable by 0.16 eV where it comes nearest: it has 5 N at 2.34 to 2.77 Å, 3 Ti at 3.14 to 3.53 Å and 2 Mg at 3.28 to 3.39 Å, where Sr had 8 N at 2.76 to 3.10 Å, 3 Mg at 3.34 Å and 3 Ti at 3.34 Å (of which 1 Mg is now 3.56 Å away and 3 N are now 3.04 to 3.44 Å away), and lies 0.4 Å off the site.", "At a charge of 0 the defect can capture a hole from the valence-band top, which frees 3.01 eV. The atoms then move, by 3.7 amu^½ Å in mass-weighted distance, and give 0.45 eV to phonons, so the emission peaks at 2.56 eV. Of that relaxation, 0.24 eV is the correction for the cell's size, mostly for the ions' polarisation beyond it. The motion and its forces are only those within the cell. By the forces that set off that motion, the phonons' mean energy is 49 meV, and so the Huang–Rhys factor is 9.3. That makes the band 0.35 eV wide at half its height in the cold, and 0.41 eV at 300 K. The two states' parabolas cross 3.6 eV up, which is the classical barrier to capture without light. Any error in HSE06's gap passes into these energies. Stiff modes rule the phonons' mean energy, so the Huang–Rhys factor is a lower bound. This isn't the light of a transition within Ho's own d or f shells, which wasn't calculated. In our tests in GaN, this method's emission peaks were 0.15 to 0.9 eV too low.", "N₂ is taken as no richer than at 1000 K and 1 bar, and all else is at 0 K. With the Fermi level less than 0.89 eV above the valence-band top its energy is below zero, so it would form until it had pushed the Fermi level back.", "Only the nearest neighbours are listed, so longer bonds may be left out. HSE06 often makes so wide a gap too narrow, by a few tenths of an eV or, in the widest, by over 2 eV, so levels may lie further from one edge or both than is given, and one just inside the true gap may be missed. The edges' error also passes into the formation energies of charged states, and of those with a shallow or localised carrier."]}, "run_times": {"this_property": ["Our DFT code, r²SCAN single point (72 atoms, 16 k-points): 14 s on 16 vCPUs (Intel Xeon).", "Our DFT code, HSE06 single point with band energies (72 atoms, 2×2×2 k-mesh, bands at 2 k-points): 4.5 min on 32 vCPUs (Intel Xeon).", "Our DFT code, r²SCAN single point with band energies (72 atoms, 3×3×3 k-mesh, bands at 4 k-points): 13 s on 16 vCPUs (AMD EPYC).", "Our DFT code, r²SCAN DFPT Γ-point phonons, permittivity and Born charges with their ground state (72 atoms, 16 k-points, further k-points of its own for the field's response): 10 min on 16 vCPUs (Intel Xeon).", "pydefect, finite-size charge corrections, 27 runs: 2 to 3 s each on 4 vCPUs (Intel Xeon), summing to 57 s.", "Its runs, timed or not, include those on the perfect crystal, and any on an element, but not those behind its hull of competing phases."]}}